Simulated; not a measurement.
{"formula": "Ba2LaInSe5", "space_group": "Cmc2_1", "property": "Bader charges", "method": {"name": "r²SCAN+rVV10, with Bader's analysis of the density", "program": "our DFT code", "known_error": "In our tests on over 100 crystals, our DFT code's and VASP's mean charges of an element differed by 0.01 e in the median, and by about 0.3 e at most, in perchlorates, where our DFT code's match a calculation with all the electrons."}, "notes": ["Sites are numbered by element in the order of the structure's list, and are given only where an element's atoms differ by 0.05 e or more.", "A Bader charge is not an oxidation state: in a salt it's usually smaller, and in an alloy it also counts how the atoms share the space.", "Our own script averages the atoms' charges, and gives any maximum of the density on a bond between two like atoms of a non-metal or metalloid to those atoms.", "The remaining notes are on the crystal's structure and ground state.", "The gap in r²SCAN+rVV10 is typically 20 to 30% too narrow, by our tests."], "structure": {"cell": {"a": 4.371, "b": 19.093, "c": 13.319}, "sites": [["Ba", "4a", 0, 0.1147, 0], ["Ba", "4a", 0, 0.1285, 0.3655], ["La", "4a", 0, 0.2103, 0.6643], ["In", "4a", 0, 0.4501, 0.2454], ["Se", "4a", 0, 0.0451, 0.6343], ["Se", "4a", 0, 0.291, 0.015], ["Se", "4a", 0, 0.3175, 0.3191], ["Se", "4a", 0, 0.3615, 0.6805], ["Se", "4a", 0, 0.4945, 0.9179]], "relaxed_in": "r²SCAN+rVV10", "starting_structure": "a calculated one from the Alexandria database"}, "values": {"mean_charges_e": {"Ba": 1.46, "La": 1.82, "In": 1.09, "Se": -1.17}, "charges_of_unlike_sites_e": {"Se1": -0.92, "Se2": -1.29, "Se3": -1.21, "Se4": -1.34, "Se5": -1.08}, "mean_basin_volumes_Å3": {"Ba": 27.3, "La": 22.0, "In": 20.2, "Se": 36.2}}, "ground_state": {"method": "r²SCAN+rVV10", "program": "our DFT code", "energy_above_hull_meV_per_atom": 3, "magnetic_order": "none"}, "run_times": {"this_property": ["Our DFT code, r²SCAN+rVV10 single point with Bader charges (18 atoms, 80 k-points): 35 s on 16 vCPUs (AMD EPYC)."]}}